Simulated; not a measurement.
{"formula": "Fe(SeO4)F", "space_group": "P-1", "property": "phonon spectrum", "method": {"name": "harmonic phonons by finite displacements in r²SCAN+U", "program": "The DFT code for the forces and phonopy 4.13 for the interpolation, with our own scripts for the force constants and sums", "known_error": "In our tests of r²SCAN on magnetic insulators, mostly with a U, the highest optical frequency at Γ, without any longitudinal shift, was typically 1% from the measured one and at worst 35% (17 crystals), and the entropy, which lacks the spins' part, up to 22% too low (4)."}, "notes": ["The force constants are from frozen waves at 8 distinct wavevectors, on a superlattice that is at least 10 Å across.", "The LO–TO splitting is from Born charges and ε∞ found by perturbation theory with PBEsol+U, on the crystal as relaxed in PBEsol+U, with a U of 3.5 eV on Fe, so the longitudinal modes and the highest frequency are less sure than the rest.", "The optical frequencies at Γ are without the shift of the longitudinal modes.", "The sums over the modes are given whether or not the crystal survives to each temperature, and leave out anharmonicity, thermal expansion and the spins' part.", "An instability between the calculated wavevectors could be missed, as could a weak one to a uniform strain.", "The Debye temperature is that of a Debye spectrum with the same mean frequency, and can lie far from the usual one, which rests on the sound waves.", "Wavevectors q are in the reciprocal axes of the conventional cell.", "The remaining notes are on the crystal's structure and ground state.", "In our tests on oxides, the gap in r²SCAN with a U missed measured ones by 0.5 eV on average, and was about as often too wide as too narrow.", "r²SCAN+U can choose the wrong magnetic order, or give one to a crystal that really has none."], "caution": "Some of these results are doubtful; see the notes after them.", "structure": {"cell": {"a": 5.385, "b": 5.336, "c": 7.593, "alpha": 66.85, "beta": 68.21, "gamma": 82.11}, "sites": [["Fe", "1a", 0, 0, 0], ["Fe", "1g", 0, 0.5, 0.5], ["Se", "2i", 0.3584, 0.0596, 0.2644], ["O", "2i", 0.2216, 0.1941, 0.439], ["O", "2i", 0.3268, 0.8444, 0.8442], ["O", "2i", 0.2182, 0.1719, 0.0882], ["O", "2i", 0.3353, 0.7257, 0.3789], ["F", "2i", 0.0423, 0.3386, 0.7651]], "relaxed_in": "r²SCAN+U (U = 2.5 eV on Fe)", "starting_structure": "a calculated one from the Open Quantum Materials Database"}, "values": {"has_imaginary_modes": false, "highest_frequency_cm-1": 958, "optical_frequencies_at_gamma_cm-1": [79, 107, 109, 128, 146, 160, 181, 190, 198, 205, 216, 224, 231, 236, 239, 265, 265, 297, 322, 324, 370, 382, 401, 424, 436, 436, 442, 449, 462, 483, 499, 831, 831, 832, 835, 853, 888, 893, 925], "highest_longitudinal_frequency_at_gamma_cm-1": 955, "frequencies_at_zone_boundary_cm-1": {"q = (1/2, 0, 0)": [47, 64, 87, 106, 107, 118, 123, 153, 167, 176, 177, 190, 204, 212, 225, 234, 245, 262, 265, 268, 310, 317, 340, 376, 381, 397, 416, 426, 453, 454, 469, 473, 484, 497, 832, 832, 844, 851, 870, 894, 903, 955], "q = (0, 0, 1/2)": [51, 71, 80, 97, 105, 110, 118, 141, 164, 169, 186, 191, 202, 206, 221, 240, 270, 272, 292, 296, 308, 311, 326, 348, 359, 385, 424, 431, 439, 450, 463, 464, 524, 524, 831, 832, 834, 837, 890, 892, 927, 931], "q = (0, 1/2, 1/2)": [54, 62, 79, 82, 112, 119, 151, 156, 162, 178, 182, 189, 191, 206, 220, 226, 247, 248, 265, 275, 303, 332, 348, 356, 394, 407, 417, 424, 440, 452, 466, 469, 489, 506, 832, 833, 847, 850, 869, 890, 905, 958], "q = (0, 1/2, 0)": [57, 66, 66, 97, 123, 126, 155, 156, 165, 176, 187, 188, 205, 208, 230, 233, 241, 265, 270, 296, 315, 315, 323, 340, 369, 373, 426, 429, 440, 457, 459, 481, 498, 523, 830, 834, 843, 853, 878, 882, 906, 946], "q = (1/2, 0, 1/2)": [62, 78, 84, 102, 118, 121, 150, 157, 161, 171, 174, 179, 203, 219, 233, 237, 260, 264, 276, 288, 299, 319, 329, 332, 379, 382, 419, 434, 440, 452, 463, 481, 495, 519, 832, 833, 840, 847, 882, 885, 911, 944], "q = (1/2, 1/2, 1/2)": [71, 88, 104, 107, 112, 129, 148, 158, 176, 180, 187, 189, 190, 199, 221, 222, 241, 255, 260, 279, 309, 320, 345, 361, 388, 406, 438, 441, 444, 449, 454, 468, 478, 489, 837, 841, 846, 858, 872, 889, 914, 945], "q = (1/2, 1/2, 0)": [77, 81, 98, 112, 134, 139, 144, 159, 171, 174, 190, 194, 199, 205, 219, 228, 242, 269, 270, 290, 297, 326, 335, 342, 370, 398, 424, 431, 434, 455, 464, 474, 497, 497, 838, 844, 849, 852, 876, 880, 929, 932]}, "dispersion_cm-1": {"(ζ, 0, 0)": {"ζ = 0": [0, 0, 0, 79, 107, 109, 128, 146, 160, 181, 190, 199, 205, 216, 231, 235, 239, 248, 265, 290, 321, 324, 328, 370, 385, 416, 424, 436, 442, 444, 449, 467, 492, 499, 831, 831, 835, 839, 888, 893, 925, 946], "ζ = 1/4*": [42, 48, 88, 96, 104, 110, 119, 138, 164, 178, 184, 196, 199, 213, 216, 234, 245, 263, 266, 287, 316, 319, 339, 366, 382, 403, 419, 435, 439, 460, 462, 467, 486, 499, 832, 833, 838, 842, 883, 894, 914, 951], "ζ = 1/2": [47, 64, 87, 106, 107, 118, 123, 153, 167, 176, 177, 190, 204, 212, 225, 234, 245, 262, 265, 268, 310, 317, 340, 376, 381, 397, 416, 426, 453, 454, 469, 473, 484, 497, 832, 832, 844, 851, 870, 894, 903, 955]}, "(0, ζ, 0)": {"ζ = 0": [0, 0, 0, 79, 107, 109, 130, 146, 160, 181, 190, 198, 215, 216, 231, 233, 239, 239, 265, 283, 302, 324, 329, 370, 388, 402, 424, 436, 442, 445, 450, 477, 499, 512, 831, 832, 835, 853, 881, 893, 920, 925], "ζ = 1/4*": [21, 42, 77, 79, 103, 127, 140, 155, 164, 178, 187, 192, 205, 215, 228, 235, 243, 250, 269, 289, 300, 323, 327, 361, 377, 384, 428, 432, 440, 451, 453, 480, 499, 519, 830, 832, 839, 854, 879, 888, 907, 941], "ζ = 1/2": [57, 66, 66, 97, 123, 126, 155, 156, 165, 176, 187, 188, 205, 208, 230, 233, 241, 265, 270, 296, 315, 315, 323, 340, 369, 373, 426, 429, 440, 457, 459, 481, 498, 523, 830, 834, 843, 853, 878, 882, 906, 946]}, "(0, 0, ζ)": {"ζ = 0": [0, 0, 0, 79, 107, 109, 129, 146, 161, 181, 190, 198, 211, 216, 225, 231, 239, 257, 265, 297, 304, 323, 324, 370, 383, 401, 424, 436, 438, 442, 452, 469, 499, 541, 831, 831, 835, 835, 888, 893, 925, 927], "ζ = 1/4*": [35, 45, 67, 82, 101, 118, 123, 144, 160, 175, 186, 198, 204, 210, 222, 239, 253, 265, 272, 297, 304, 316, 334, 363, 371, 388, 424, 434, 441, 445, 457, 467, 508, 536, 831, 832, 834, 836, 890, 892, 926, 929], "ζ = 1/2": [51, 71, 80, 97, 105, 110, 118, 141, 164, 169, 186, 191, 202, 206, 221, 240, 270, 272, 292, 296, 308, 311, 326, 348, 359, 385, 424, 431, 439, 450, 463, 464, 524, 524, 831, 832, 834, 837, 890, 892, 927, 931]}}, "density_of_states": {"bin_width_cm-1": 50, "percent_of_modes": [1, 7, 9, 13, 11, 8, 7, 6, 8, 9, 2, 0, 0, 0, 0, 0, 8, 6, 4, 0]}, "mean_frequency_cm-1": 387, "mean_frequency_by_element_cm-1": {"Fe": 252, "Se": 340, "O": 454, "F": 300}, "debye_temperature_of_the_mean_frequency_K": 742, "widest_gap_cm-1": 280, "branch_groups": [{"branches": 34, "range_cm-1": [0, 549], "kinetic_energy_percent": {"O": 51, "Fe": 18, "F": 18, "Se": 14}}, {"branches": 4, "range_cm-1": [829, 858], "kinetic_energy_percent": {"O": 81, "Se": 18}}, {"branches": 4, "range_cm-1": [866, 958], "kinetic_energy_percent": {"O": 89, "Se": 10}}], "zero_point_energy_meV_per_atom": 71.9, "vibrational_free_energy_meV_per_atom": {"50 K": 72, "100 K": 70, "200 K": 60, "298 K": 44, "600 K": -43, "1000 K": -212}, "vibrational_entropy_J_per_K_mol_atoms": {"50 K": 1.5, "100 K": 5.2, "200 K": 13.2, "298 K": 19.8, "600 K": 34.4, "1000 K": 46.4}, "isochoric_heat_capacity_J_per_K_mol_atoms": {"50 K": 3.1, "100 K": 8.2, "200 K": 14.9, "298 K": 18.4, "600 K": 22.7, "1000 K": 24.0}, "isochoric_specific_heat_at_298_K_J_per_g_K": 0.593, "mean_on_site_force_constant_N_per_m": {"Fe": 264, "Se": 917, "O": 271, "F": 124}, "rms_displacement_along_one_axis_at_298_K_Å": null, "rms_displacement_along_one_axis_at_0_K_Å": null, "rms_displacement_by_axis_at_298_K_Å": null}, "ground_state": {"method": "r²SCAN+U", "program": "dft", "energy_above_hull_meV_per_atom": 0, "magnetic_order": "antiferromagnetic"}, "notes_on_the_results": {"notes": ["No mode is imaginary at the wavevectors that were calculated. Between them the interpolation dips to 14i cm⁻¹ in a few modes, which is probably its own error.", "The zone's boundary is listed only where a wave doubles the cell. The softest mode there has 39% of its kinetic energy on O, 37% on Fe and 16% on Se. O moves furthest.", "The displacements are unsettled and may be far off, and the sums at 50 to 200 K are less sure than the rest, since they rest on the longest waves, which the interpolation makes too soft.", "The forces are those of its calculated antiferromagnetic order at 0 K.", "The dispersion's lines are in the reciprocal axes of the conventional cell, and run from Γ up to the wave that doubles the primitive cell. A point with * is interpolated, which is least sure for the lowest branches, and can make a real mode imaginary. At ζ = 0 the longitudinal modes have their shift for that direction. Here the interpolation may well make the lowest modes too soft.", "The remaining notes are on the crystal's structure and ground state.", "The crystal's relaxation moved far from the starting structure."]}, "run_times": {"this_property": ["r²SCAN+U single point, 207 runs (spin-polarised): from 14 s (28 atoms, 48 k-points) to 73 s (56 atoms, 24 k-points) on 16 vCPUs, summing to 1.7 h.", "PBEsol+U single point, 2 runs (28 atoms, spin-polarised): 12 s (36 k-points) and 19 s (120 k-points) on 16 vCPUs.", "PBEsol+U relaxation (28 atoms, 36 k-points, spin-polarised, 5 steps): 20 s on 16 vCPUs (AMD EPYC).", "PBEsol+U single point with band energies, 3 runs (28 atoms, 120 k-points, spin-polarised): from 22 s (bands at 15 k-points) to 52 s (bands at 131 k-points) on 16 vCPUs (AMD EPYC), summing to 99 s.", "PBEsol+U DFPT permittivity and Born charges with their ground state (28 atoms, 48 k-points, further k-points of its own for the field's response, spin-polarised): 2.2 min on 16 vCPUs (AMD EPYC).", "phonopy, phonon spectrum and thermal properties from given force constants (14 atoms): 7 s on 4 vCPUs (AMD EPYC).", "phonopy, phonon density of states from given force constants (14 atoms): 4 s on 4 vCPUs (AMD EPYC).", "phonopy, phonon dispersion from given force constants (14 atoms): 2 s on 4 vCPUs (AMD EPYC).", "Together these used 28 vCPU-hours."]}}